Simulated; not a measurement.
{"formula": "Ba3Sr9Al4O16F4", "space_group": "P422", "property": "spin–orbit splittings at the band edges", "method": {"name": "r²SCAN with spin–orbit coupling", "program": "dft", "known_error": "In our tests on 11 semiconductors with no atom heavier than tellurium, r²SCAN's split-off energies were typically 5% under the measured ones (in Carrier and Wei, arXiv:cond-mat/0403409), while its gaps are usually too narrow, and its spin splittings have had only one test against measurement (Sakano et al., arXiv:1205.3005)."}, "notes": ["The bands, and so the gap, were made self-consistent with spin–orbit coupling, with no atom moved.", "The remaining notes are on the crystal's structure and ground state.", "The gap in r²SCAN is typically 20 to 30% too narrow, by our tests."], "structure": {"cell": {"a": 6.868, "c": 11.187}, "sites": [["Ba", "1a", 0, 0, 0], ["Ba", "1b", 0, 0, 0.5], ["Ba", "1c", 0.5, 0.5, 0], ["Sr", "1d", 0.5, 0.5, 0.5], ["Sr", "8p", 0.1694, 0.3322, 0.2512], ["Al", "2e", 0.5, 0, 0], ["Al", "2f", 0.5, 0, 0.5], ["O", "8p", 0.1396, 0.3616, 0.8963], ["O", "8p", 0.1429, 0.3633, 0.6024], ["F", "2g", 0, 0, 0.2515], ["F", "2h", 0.5, 0.5, 0.2567]], "relaxed_in": "r²SCAN", "starting_structure": "a calculated one from the Materials Project"}, "values": {"r²SCAN_gap_without_the_coupling_eV": 5.2, "r²SCAN_gap_with_the_coupling_eV": 5.2, "valence_top_at": "M", "conduction_bottom_at": "Γ", "valence_spin_splitting_meV": 0, "valence_spin_splitting_coefficient_α_eV_Å": "under 0.05", "conduction_spin_splitting_meV": 0, "conduction_spin_splitting_coefficient_α_eV_Å": "under 0.05"}, "ground_state": {"method": "r²SCAN", "program": "dft", "energy_above_hull_meV_per_atom": 0, "magnetic_order": "none"}, "notes_on_the_results": {"notes": ["Without the coupling, neither edge is a threefold level that lies clear of the other bands, so no split-off energy is given.", "Spins at the valence edge: the band's two branches lie within 1 meV of each other. Near M they have no splitting that is linear in k, or one with a coefficient under 0.05 eV Å.", "Spins at the conduction edge: the band's two branches lie within 1 meV of each other. Near Γ they have no splitting that is linear in k, or one with a coefficient under 0.05 eV Å."]}, "run_times": {"this_property": ["r²SCAN+SOC single point with band energies (36 atoms, 16 k-points, with a search for the band edges over many further k-points): 2.8 min on 16 vCPUs (AMD EPYC)."]}}